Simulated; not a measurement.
{"formula": "Sc2ZrPtO", "space_group": "P4/mmm", "property": "electric field gradients and quadrupole couplings", "method": {"name": "r²SCAN", "program": "dft", "known_error": "In our tests on 74 crystals, 83 quadrupole couplings of various elements lay typically 10% from the measured ones, and within 25% four times in five, though small ones can be far off."}, "notes": ["The gradients are for atoms at rest. Vzz is the tensor's principal value of largest size. A coupling is the size of eQVzz/h, for the isotope's tabulated quadrupole moment Q (Stone, IAEA, INDC(NDS)-0833, 2021).", "Spin–orbit coupling is left out, which can move the gradients at and beside Pt. In our tests it moved some heavy elements' by next to nothing, and Bi's in Bi₂Se₃ by over half."], "caution": "Some of these results are doubtful; see the notes after them.", "structure": {"cell": {"a": 4.29, "c": 4.428}, "sites": [["Sc", "2e", 0, 0.5, 0.5], ["Zr", "1a", 0, 0, 0], ["Pt", "1c", 0.5, 0.5, 0], ["O", "1b", 0, 0, 0.5]], "relaxed_in": "r²SCAN", "starting_structure": "a calculated one from the Alexandria database"}, "values": {"sites": {"Sc": {"Vzz_1e21_V_per_m2": 1.43, "asymmetry": 0.49, "Vzz_axis": "at right angles to c", "isotope": "45Sc", "quadrupole_coupling_size_MHz": 7.6, "highest_NQR_line_MHz": 1.59}, "Zr": {"Vzz_1e21_V_per_m2": -0.16, "asymmetry": 0.0, "isotope": "91Zr", "quadrupole_coupling_size_MHz": 0.697, "highest_NQR_line_MHz": 0.209}, "Pt": {"Vzz_1e21_V_per_m2": null}, "O": {"Vzz_1e21_V_per_m2": 0.84, "asymmetry": 0.0, "isotope": "17O", "quadrupole_coupling_size_MHz": 0.523, "highest_NQR_line_MHz": 0.157}}}, "ground_state": {"method": "r²SCAN", "program": "dft", "energy_above_hull_meV_per_atom": 118, "magnetic_order": "none"}, "notes_on_the_results": {"notes": ["In 10²¹ V/m², Vzz comes out as −0.65 (asymmetry 0.00) at Pt. That isn't given as a value, since it's what is left of large parts that cancel, on which our codes have disagreed.", "At Zr and O, a coarser mesh of k-points may change the gradient by up to a quarter, or by 0.04 × 10²¹ V/m² where it is small."]}, "run_times": {"this_property": ["r²SCAN single point with electric field gradients, 2 runs (5 atoms): 23 s (2,304 k-points) and 43 s (4,704 k-points) on 4 vCPUs (Intel Xeon)."]}}